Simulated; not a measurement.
{"formula": "Ba5V5O14", "space_group": "P-3m1", "property": "surface energy and band edges", "of": {"face": "(0 0 0 1)", "terminations": ["BaO, with V at 1.65 Å beneath it as cut", "O, with V at 1.70 Å beneath it as cut"]}, "method": {"name": "r²SCAN on a slab", "program": "dft"}, "notes": ["The cut isn't flat, but goes round some atoms.", "The cut breaks 27.7 Ba–O (2.73 to 3.35 Å) bonds per nm², for the two new faces together.", "The slab's two sides differ, so its energy and stress are their means, and any pair of numbers is in the order of the terminations.", "The slab is bare and stoichiometric. A learned potential (PET-OMat) chose its cut.", "The remaining notes are on the crystal's structure and ground state.", "r²SCAN can choose the wrong magnetic order, or give one to a crystal that really has none."], "caution": "Some of these results are doubtful; see the notes after them.", "values": {"mean_surface_energy_J_per_m2": null, "ionisation_energy_eV": null, "electron_affinity_eV": null}, "structure": {"cell": {"a": 5.78, "c": 12.003}, "sites": [["Ba", "1a", 0, 0, 0], ["Ba", "2d", "1/3", "2/3", 0.237], ["Ba", "2d", "1/3", "2/3", 0.571], ["V", "1b", 0, 0, 0.5], ["V", "2c", 0, 0, 0.2901], ["V", "2d", "1/3", "2/3", 0.8669], ["O", "2d", "1/3", "2/3", 0.0078], ["O", "6i", 0.1527, 0.8473, 0.397], ["O", "6i", 0.1691, 0.8309, 0.8131]], "relaxed_in": "r²SCAN", "starting_structure": "a calculated one from the Materials Project", "slab": {"atoms": 96, "thickness_A": 24.0, "surface_cell": {"a": 5.76, "b": 10.04, "gamma": 90.0}}}, "ground_state": {"method": "r²SCAN", "program": "dft", "energy_above_hull_meV_per_atom": 0, "magnetic_order": "ferrimagnetic"}, "notes_on_the_results": {"notes": ["As cut, the slab seems to have an electric field inside, from a polar cut or from charge that passes between its sides, and it wasn't relaxed. Another termination of this face needn't have one. Such a field tilts a slab's levels, and makes its energy depend on its thickness. So its figures are unreliable, and none is given as a value.", "In r²SCAN+U (U = 1 eV on V) the crystal has a gap of 0.37 eV. Here it's relaxed and cut without the U, which our slabs keep only for closed shells, or for magnets with a clear gap. The slab's d or f electrons may still have settled in other orbitals than the crystal's, which isn't checked directly.", "The remaining notes are on the crystal's structure and ground state.", "Learned potentials relaxed some other structures of this formula and put them higher, and DFT didn't calculate them, so one may still be lower.", "A distortion to a lower symmetry strains the crystal by up to 0.3% and shifts atoms by up to 0.03 Å, which is averaged out in the structure that is given.", "Without a U, the gap in r²SCAN of a compound with moments on an open d shell can be several times too narrow."], "on_the_method": {"known_error": "None applies, since it gives no value."}}, "run_times": {"this_property": ["The learned potential PET-OMat, first guess at the structure, which DFT may not use (48 atoms): 16 s on 4 vCPUs (AMD EPYC).", "The learned potential PET-OMat, screening and relaxations of candidate slabs, 6 runs: from 9 s (at most 96 atoms) to 9.0 min (at most 200 atoms, 5 faces) on 16 vCPUs, summing to 25 min.", "r²SCAN single point, 27 runs (spin-polarised): from 23 min (48 atoms, 360 k-points) to 17 h (240 atoms, 25 k-points, cell with vacuum) on 32 vCPUs, summing to 80 h.", "r²SCAN single point, 10 runs (spin-polarised): from 3.7 min (48 atoms, 60 k-points) to 87 min (144 atoms, 4 k-points, cell with vacuum) on 16 vCPUs, summing to 3.5 h.", "r²SCAN relaxation in a fixed cell, 6 runs (spin-polarised, cell with vacuum): from 75 min (96 atoms, 8 k-points, 12 steps) to 5.0 h (96 atoms, 21 k-points, 9 steps) on 16 vCPUs, summing to 18 h.", "r²SCAN relaxation in a fixed cell, 9 runs (spin-polarised, cell with vacuum): from 5.0 h (240 atoms, 4 k-points, 6 steps) to 15 h (144 atoms, 4 k-points, 13 steps) on 32 vCPUs, summing to 80 h.", "r²SCAN single point with band energies, 3 runs (spin-polarised, cell with vacuum): from 3.9 h (240 atoms, 9 k-points, bands at 14 k-points) to 6.6 h (240 atoms, 25 k-points, bands at 14 k-points) on 32 vCPUs, summing to 17 h.", "r²SCAN single point with band energies (24 atoms, 24 k-points, bands at 1 k-point, spin-polarised): 1.8 min on 4 vCPUs (Intel Xeon).", "r²SCAN single point with band energies (24 atoms, 50 k-points, bands at 1 k-point, spin-polarised): 63 s on 16 vCPUs (Intel Xeon).", "HSE06 single point with band energies, 2 runs (24 atoms, 24 k-points, bands at 3 k-points, spin-polarised): 4.2 to 30 min each on 16 vCPUs.", "PBEsol+U single point, 2 runs (24 atoms, 9 k-points, spin-polarised): 29 s to 4.6 min each on 4 vCPUs (Intel Xeon).", "PBEsol+U search for the lowest filling of the orbitals (24 atoms, 9 k-points, spin-polarised, light settings): 6.4 min on 4 vCPUs (Intel Xeon).", "HSE06 single point, with its SCF unconverged, 5 runs (spin-polarised, cell with vacuum): from 45 min to 92 min (both of those: 144 atoms, 4 k-points) on 32 vCPUs, summing to 5.5 h.", "HSE06 single point (96 atoms, 8 k-points, spin-polarised, cell with vacuum): 16 h on 32 vCPUs (AMD EPYC).", "r²SCAN single point, with its SCF unconverged, 4 runs (spin-polarised, cell with vacuum): from 58 min (144 atoms, 15 k-points) to 5.6 h (240 atoms, 9 k-points) on 32 vCPUs (AMD EPYC), summing to 8.9 h.", "r²SCAN single point, with its SCF unconverged (96 atoms, 15 k-points, spin-polarised, cell with vacuum): 50 min on 16 vCPUs (Intel Xeon).", "r²SCAN single point, out of memory, 4 runs (spin-polarised, cell with vacuum): from 3 s (96 atoms, 60 k-points) to 6 s (144 atoms, 15 k-points) on 32 vCPUs (Intel Xeon), summing to 16 s.", "r²SCAN relaxation in a fixed cell, with its SCF unconverged, 3 runs (spin-polarised, cell with vacuum): from 33 min (96 atoms, 8 k-points) to 82 min (144 atoms, 4 k-points) on 16 vCPUs (AMD EPYC), summing to 2.7 h.", "r²SCAN relaxation in a fixed cell, with its SCF unconverged (144 atoms, 12 k-points, spin-polarised, cell with vacuum, 3 steps): 4.6 h on 32 vCPUs (AMD EPYC).", "HSE06 single point, out of memory, 4 runs (spin-polarised, cell with vacuum): from 53 s (96 atoms, 8 k-points) to 3.3 min (144 atoms, 4 k-points) on 16 vCPUs, summing to 6.7 min.", "r²SCAN relaxation in a fixed cell, out of memory (144 atoms, 12 k-points, spin-polarised, cell with vacuum): 16 s on 32 vCPUs (Intel Xeon).", "Together these used 7206 vCPU-hours.", "These runs were for 7 cuts of its faces together."]}}